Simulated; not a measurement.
{"formula": "W2O3(PO4)2", "space_group": "Pnma", "property": "point defect", "of": {"defect": "Cl on O's site", "site": ["O", "4c", 0.4881, 0.25, 0.1097]}, "method": {"name": "HSE06 supercell at one k-point, with the atoms held where r²SCAN left them after a search in PBEsol, and corrected for its size", "program": "VASP 6.6.1, with our DFT code for the band gap and the permittivities, and pydefect 0.10.1 for the correction", "known_error": "Twenty donors' levels were 0.13 eV from measured ones on average, but the eight deeper than 0.1 eV were 0.3 off and the worst 1.2."}, "notes": ["VASP then ran HSE06 on three of the defect's structures and on the perfect cell, with the atoms held. Those are the states that were stable in r²SCAN or might become so, and the hybrid hasn't tested any other charge. The valence-band top is the perfect cell's highest level, moved by r²SCAN's step from its k-point to the true top, and the gap of 4.0 eV is HSE06's by our DFT code. These values leave out spin–orbit coupling, which hardly changes the ground state's gap.", "Only the nearest neighbours are listed, so longer bonds may be left out.", "In such a compound of W, HSE06's gap may be too wide as well as too narrow, and the levels' depths err with it.", "The remaining notes are on the crystal's structure and ground state.", "The gap in r²SCAN is typically 20 to 30% too narrow, by our tests."], "caution": "Some of these results are doubtful; see the notes after them.", "structure": {"cell": {"a": 15.841, "b": 6.256, "c": 8.019}, "sites": [["W", "4c", 0.0606, 0.25, 0.2356], ["W", "4c", 0.1975, 0.25, 0.597], ["P", "4c", 0.2449, 0.25, 0.003], ["P", "4c", 0.4153, 0.25, 0.5915], ["O", "4c", 0.1043, 0.25, 0.6985], ["O", "4c", 0.1525, 0.25, 0.0399], ["O", "4c", 0.157, 0.25, 0.376], ["O", "4c", 0.2617, 0.25, 0.8148], ["O", "4c", 0.3278, 0.25, 0.5176], ["O", "4c", 0.4813, 0.25, 0.453], ["O", "4c", 0.4881, 0.25, 0.1097], ["O", "8d", 0.0683, 0.5556, 0.206], ["O", "8d", 0.2095, 0.556, 0.5818]], "relaxed_in": "r²SCAN", "starting_structure": "a calculated one from the Materials Project"}, "values": {"host_band_gap_eV": 3.96, "stable_charges": [1, 0], "further_charges_may_be_stable": true, "transition_levels": [{"charges": "+1/0", "above_valence_band_eV": 3.29, "below_conduction_band_eV": 0.67}]}, "ground_state": {"method": "r²SCAN", "program": "our DFT code", "energy_above_hull_meV_per_atom": 0, "magnetic_order": "none"}, "notes_on_the_results": {"notes": ["Charges from +1 to −1 were calculated, in a supercell of 120 atoms whose images lie 10.2 Å apart. There, at one mean-value k-point, away from Γ, VASP relaxed eleven defect structures with PBEsol, and then, with r²SCAN, the best at each charge that the defect held. A relaxation stops, often at its first step in the second functional, once it is predicted to gain under 4 meV more in the first or 8 meV in the second, and that gain is counted. One that runs out of steps may have up to 50 meV left. The size correction (after Kumagai and Oba) uses a static permittivity of 11.0 to 12.2 by axis. Of three sites it is on the one that is lowest at a charge of +1, by 1.07 and 1.75 eV in PBEsol. Its other charges were started only there, and on another site its levels may differ. Of the nine sites that O has, only three were calculated.", "As the Fermi level rises through the gap, the defect's charge goes from +1 to 0. (+1/0) lies 3.29 eV above the valence-band top and 0.67 eV below the conduction-band bottom. No negative state was found to be stable in the gap (but no starting structure put a second electron into the first one's distortion).", "Counting from the valence-band top, the study from r²SCAN's energies, in the same gap, has (+1/0) at 3.14 eV. That study's energy at a charge of 0 isn't plain r²SCAN's, whose self-interaction tends to spread a carrier. The trapped electron's energy is taken from its orbital, as calculated in the same structure without that carrier.", "At a charge of +1, it has 1 W at 2.26 Å, where O had 1 W at 1.69 Å, and lies 0.4 Å off the site. At a charge of 0, with one unpaired electron and 76% of the atoms' spin on two W, it has 1 W at 2.23 Å, where O had 1 W at 1.69 Å, and lies 0.4 Å off the site.", "At a charge of +1, HSE06 leaves a force of 0.9 eV/Å, net of any in the perfect cell, on an atom, so that state might gain up to some tenths of an eV by relaxing. With self-interaction taken out, the study in r²SCAN traps an electron 0.82 eV from the conduction-band bottom, at a charge of 0. Methods can differ by half an eV or more on such a carrier, even on one structure.", "At a charge of −1 the extra electrons spread widely from each of the search's usual starting structures that settled in PBEsol, whose conduction band lies too low. A DX centre isn't ruled out."]}, "run_times": {"this_property": ["Our DFT code, r²SCAN single point (60 atoms, 12 k-points): 30 s on 4 vCPUs (AMD EPYC).", "Our DFT code, HSE06 single point with band energies (60 atoms, 8 k-points, bands at 2 k-points): 3.2 min on 32 vCPUs (AMD EPYC).", "Our DFT code, r²SCAN single point with band energies (60 atoms, 30 k-points, bands at 4 k-points): 20 s on 16 vCPUs (AMD EPYC).", "Our DFT code, r²SCAN DFPT Γ-point phonons, permittivity and Born charges with their ground state (60 atoms, 12 k-points, further k-points of its own for the field's response): 6.3 min on 16 vCPUs (AMD EPYC).", "pydefect, finite-size charge corrections, 14 runs: 2 to 7 s each on 4 vCPUs, summing to 48 s.", "Its runs, timed or not, include those on the perfect crystal, and the semilocal search for the defect's structures."]}}